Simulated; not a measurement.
{"formula": "LiNiPdF6", "space_group": "P4_2nm", "property": "Bader charges", "method": {"name": "r²SCAN+U (U = 2.4 eV on Ni), with Bader's analysis of the density", "program": "our DFT code", "known_error": "In our tests on over 100 crystals, our DFT code's and VASP's mean charges of an element differed by 0.01 e in the median, and by about 0.3 e at most, in perchlorates, where our DFT code's match a calculation with all the electrons."}, "notes": ["Sites are numbered by element in the order of the structure's list, and are given only where an element's atoms differ by 0.05 e or more.", "A range is over the atoms of one site, which the magnetic order or its distortion makes unlike.", "A Bader charge is not an oxidation state: in a salt it's usually smaller, and in an alloy it also counts how the atoms share the space.", "Our own script averages the atoms' charges, and gives any maximum of the density on a bond between two like atoms of a non-metal or metalloid to those atoms.", "The remaining notes are on the crystal's structure and ground state.", "r²SCAN+U can choose the wrong magnetic order, or give one to a crystal that really has none."], "caution": "The crystal's structure or ground state is in some doubt; see the notes after the results.", "values": {"mean_charges_e": {"Li": 0.92, "Ni": 1.53, "Pd": 1.62, "F": -0.68}, "charges_of_unlike_sites_e": {"F1": {"from": -0.72, "to": -0.65}, "F2": {"from": -0.72, "to": -0.65}, "F3": -0.66}, "mean_basin_volumes_Å3": {"Li": 3.0, "Ni": 8.7, "Pd": 12.3, "F": 12.9}}, "structure": {"cell": {"a": 4.635, "c": 9.433}, "sites": [["Li", "2a", 0, 0, 0], ["Ni", "2a", 0, 0, 0.3357], ["Pd", "2a", 0, 0, 0.6695], ["F", "4c", 0.1975, 0.1975, 0.4981], ["F", "4c", 0.1999, 0.1999, 0.8381], ["F", "4c", 0.1983, 0.1983, 0.1704]], "relaxed_in": "r²SCAN+U (U = 2.4 eV on Ni)", "starting_structure": "a calculated one from the Alexandria database"}, "ground_state": {"method": "r²SCAN+U", "program": "our DFT code", "energy_above_hull_meV_per_atom": 23, "magnetic_order": "antiferromagnetic"}, "notes_on_the_results": {"notes": ["The remaining notes are on the crystal's structure and ground state.", "In its magnetic order, a distortion strains the crystal by up to 1.8% and shifts atoms by up to 0.10 Å, which is averaged out in the structure that is given.", "The crystal has moments on Pd, which has no U, and in our tests on such compounds the gap in r²SCAN+U was typically a third of HSE06's."]}, "run_times": {"this_property": ["Our DFT code, r²SCAN+U single point with Bader charges (36 atoms, 128 k-points, spin-polarised): 2.5 min on 16 vCPUs (Intel Xeon)."]}}